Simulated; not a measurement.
{"material": "amorphous Ca₂La₂O₅ on GaN", "family": "amorphous insulators on GaN and silicon carbide", "design": {"channel": "GaN", "host": "La", "guest": "Ca", "share": 0.5, "nitrogen": 0}, "what": "one periodic stack of amorphous Ca₂La₂O₅ and GaN(0001), with two interfaces", "formula": "Ca24Ga120La24H18N120O69", "method": "Quenched from the melt with the learned potential PET-MAD, and partly relaxed in r²SCAN with the channel's inner planes held. The barriers use this stack's line-up, HSE06 edges for the channel, and dielectric-dependent PBE0 edges for the vibrating glass. The channel is two mirrored halves, whose backs are capped with hydrogen and face each other across a gap.", "check_against_measurements": {"summary": "Barriers for holes were compared with 18 photoemission values from three groups, mostly of simple oxides on GaN. A change of insulator within one group's values was 0.63 eV off, against 1.03 eV for predicting no change, but among the metal oxides alone it was hardly better than predicting no change. Barriers for electrons failed the same check (1.6 eV off, no better than no change), and oxynitrides, the interface's own dipole and the other properties are unchecked.", "properties": {"barrier for holes": {"bar": "missed, with an error in a change of 0.63 eV, where 0.5 was allowed and predicting no change gives 1.03", "least_change_taken_as_resolved": "0.65 eV"}}, "failed": {"barrier for electrons": "an error in a change of 1.63 eV, against a bar of 0.50 and 1.60 for predicting no change"}}, "known_limit": "Against 12 measured cases on GaN and SiC, ten of this method's conduction edges were within about 0.8 eV, as often high as low. MgO's was about 3 eV too low, and that of an oxide of Al and Ti 1.5 eV too high. So a change in the barrier for electrons between insulators was no better than predicting none.", "caveats": ["By our own rule, a cell is partly crystallised if its cations' strongest Bragg peak is over half a perfect crystal's. Glassy ones have 0.15 to 0.4 of it, and some lie between.", "The hybrid's gaps of these glasses can miss those of real films by about 2 eV either way. Silica's is 9.9 eV against a measured 8.9 (Afanas'ev and Stesmans, 2000), and MgO's barriers on GaN are 2.3 eV for holes and 0.1 for electrons, against a measured 1.2 and 2.8 (Supardan and colleagues, 2019)."], "against_photoemission": "This very pair wasn't compared. In the check's La₂O₃ on GaN, the barrier for holes is 0.97 eV below one group's measured value. This design may miss by another amount.", "quench_ps": 13.8, "partly_crystallised": false, "strongest_bragg_peak_of_the_cations": 0.313, "barriers_ev": {"electrons": 1.694, "holes": 0.208}, "r2scan_gap_at_one_k_point_ev": 1.791, "largest_force_left_ev_angstrom": 0.356, "structure_from_learned_potential": {"lattice_angstrom": [[9.567, 5.524, 0.0], [-9.567, 5.524, 0.0], [0.0, 0.0, 50.228]], "sites_fractional": [["Ga", 0.0005, 0.4989, 0.5615], ["Ga", 0.1649, 0.8315, 0.559], ["Ga", 0.0037, 0.0027, 0.55], ["Ga", 0.1729, 0.3337, 0.5616], ["Ga", 0.3325, 0.6676, 0.559], ["Ga", 0.3465, 0.1615, 0.5598], ["Ga", 0.4999, 0.5008, 0.5607], ["Ga", 0.6673, 0.8357, 0.5604], ["Ga", 0.4965, 0.9945, 0.5471], ["Ga", 0.6682, 0.3355, 0.56], ["Ga", 0.8284, 0.6637, 0.5601], ["Ga", 0.838, 0.168, 0.56], ["N", 0.1639, 0.6652, 0.5463], ["N", 0.3282, 0.9929, 0.5436], ["N", 0.1766, 0.1675, 0.5468], ["N", 0.333, 0.5, 0.5467], ["N", 0.5017, 0.8297, 0.5442], ["N", 0.5034, 0.3357, 0.5463], ["N", 0.6656, 0.6688, 0.5467], ["N", 0.8344, 0.0014, 0.5457], ["N", 0.6675, 0.1652, 0.546], ["N", 0.8354, 0.5004, 0.5468], ["N", 0.997, 0.831, 0.5456], ["N", 0.0039, 0.3329, 0.5473], ["Ga", 0.1659, 0.6656, 0.5075], ["Ga", 0.3293, 0.9994, 0.5051], ["Ga", 0.1708, 0.1704, 0.5066], ["Ga", 0.3336, 0.4997, 0.5077], ["Ga", 0.4999, 0.8289, 0.5054], ["Ga", 0.5012, 0.3348, 0.5075], ["Ga", 0.6662, 0.6662, 0.5077], ["Ga", 0.8307, 0.9999, 0.5062], ["Ga", 0.6704, 0.1706, 0.5061], ["Ga", 0.8345, 0.5004, 0.5077], ["Ga", 0.999, 0.8301, 0.5062], ["Ga", 0.0017, 0.3345, 0.508], ["N", 0.0, 0.5, 0.4942], ["N", 0.1667, 0.8333, 0.4942], ["N", 0.0, 0.0, 0.4942], ["N", 0.1667, 0.3333, 0.4942], ["N", 0.3333, 0.6667, 0.4942], ["N", 0.3333, 0.1667, 0.4942], ["N", 0.5, 0.5, 0.4942], ["N", 0.6667, 0.8333, 0.4942], ["N", 0.5, 0.0, 0.4942], ["N", 0.6667, 0.3333, 0.4942], ["N", 0.8333, 0.6667, 0.4942], ["N", 0.8333, 0.1667, 0.4942], ["Ga", 0.0, 0.5, 0.4552], ["Ga", 0.1667, 0.8333, 0.4552], ["Ga", 0.0, 0.0, 0.4552], ["Ga", 0.1667, 0.3333, 0.4552], ["Ga", 0.3333, 0.6667, 0.4552], ["Ga", 0.3333, 0.1667, 0.4552], ["Ga", 0.5, 0.5, 0.4552], ["Ga", 0.6667, 0.8333, 0.4552], ["Ga", 0.5, 0.0, 0.4552], ["Ga", 0.6667, 0.3333, 0.4552], ["Ga", 0.8333, 0.6667, 0.4552], ["Ga", 0.8333, 0.1667, 0.4552], ["N", 0.1667, 0.6667, 0.4424], ["N", 0.3333, 1.0, 0.4424], ["N", 0.1667, 0.1667, 0.4424], ["N", 0.3333, 0.5, 0.4424], ["N", 0.5, 0.8333, 0.4424], ["N", 0.5, 0.3333, 0.4424], ["N", 0.6667, 0.6667, 0.4424], ["N", 0.8333, 1.0, 0.4424], ["N", 0.6667, 0.1667, 0.4424], ["N", 0.8333, 0.5, 0.4424], ["N", 0.0, 0.8333, 0.4424], ["N", 1.0, 0.3333, 0.4424], ["Ga", 0.1667, 0.6667, 0.4035], ["Ga", 0.3333, 1.0, 0.4035], ["Ga", 0.1667, 0.1667, 0.4035], ["Ga", 0.3333, 0.5, 0.4035], ["Ga", 0.5, 0.8333, 0.4035], ["Ga", 0.5, 0.3333, 0.4035], ["Ga", 0.6667, 0.6667, 0.4035], ["Ga", 0.8333, 1.0, 0.4035], ["Ga", 0.6667, 0.1667, 0.4035], ["Ga", 0.8333, 0.5, 0.4035], ["Ga", 0.0, 0.8333, 0.4035], ["Ga", 1.0, 0.3333, 0.4035], ["N", 0.0, 0.5, 0.3907], ["N", 0.1667, 0.8333, 0.3907], ["N", 0.0, 0.0, 0.3907], ["N", 0.1667, 0.3333, 0.3907], ["N", 0.3333, 0.6667, 0.3907], ["N", 0.3333, 0.1667, 0.3907], ["N", 0.5, 0.5, 0.3907], ["N", 0.6667, 0.8333, 0.3907], ["N", 0.5, 0.0, 0.3907], ["N", 0.6667, 0.3333, 0.3907], ["N", 0.8333, 0.6667, 0.3907], ["N", 0.8333, 0.1667, 0.3907], ["Ga", 0.0, 0.5, 0.3518], ["Ga", 0.1667, 0.8333, 0.3518], ["Ga", 0.0, 0.0, 0.3518], ["Ga", 0.1667, 0.3333, 0.3518], ["Ga", 0.3333, 0.6667, 0.3518], ["Ga", 0.3333, 0.1667, 0.3518], ["Ga", 0.5, 0.5, 0.3518], ["Ga", 0.6667, 0.8333, 0.3518], ["Ga", 0.5, 0.0, 0.3518], ["Ga", 0.6667, 0.3333, 0.3518], ["Ga", 0.8333, 0.6667, 0.3518], ["Ga", 0.8333, 0.1667, 0.3518], ["N", 0.1667, 0.6667, 0.339], ["N", 0.3333, 1.0, 0.339], ["N", 0.1667, 0.1667, 0.339], ["N", 0.3333, 0.5, 0.339], ["N", 0.5, 0.8333, 0.339], ["N", 0.5, 0.3333, 0.339], ["N", 0.6667, 0.6667, 0.339], ["N", 0.8333, 1.0, 0.339], ["N", 0.6667, 0.1667, 0.339], ["N", 0.8333, 0.5, 0.339], ["N", 0.0, 0.8333, 0.339], ["N", 1.0, 0.3333, 0.339], ["H", 0.3333, 1.0, 0.3187], ["H", 0.1667, 0.1667, 0.3187], ["H", 0.3333, 0.5, 0.3187], ["H", 0.5, 0.8333, 0.3187], ["H", 0.6667, 0.6667, 0.3187], ["H", 0.6667, 0.1667, 0.3187], ["H", 0.8333, 0.5, 0.3187], ["H", 0.0, 0.8333, 0.3187], ["H", 1.0, 0.3333, 0.3187], ["Ga", 0.9947, 0.4884, 0.9984], ["Ga", 0.1697, 0.8305, 0.9988], ["Ga", 0.9997, 0.9979, 0.0062], ["Ga", 0.1756, 0.3439, 0.9998], ["Ga", 0.3315, 0.6646, 0.0095], ["Ga", 0.3326, 0.1605, 0.9964], ["Ga", 0.5032, 0.498, 0.0075], ["Ga", 0.6596, 0.8224, 0.997], ["Ga", 0.5027, 0.9966, 0.0001], ["Ga", 0.6658, 0.3292, 0.9997], ["Ga", 0.8371, 0.6645, 0.9973], ["Ga", 0.8374, 0.1653, 0.9982], ["N", 0.1608, 0.6593, 0.0129], ["N", 0.3345, 0.9985, 0.0122], ["N", 0.1689, 0.1687, 0.0109], ["N", 0.34, 0.5018, 0.0162], ["N", 0.502, 0.8297, 0.0141], ["N", 0.4946, 0.3265, 0.0127], ["N", 0.6714, 0.6652, 0.0124], ["N", 0.8278, 0.9915, 0.0116], ["N", 0.6701, 0.1639, 0.0125], ["N", 0.8329, 0.498, 0.0121], ["N", 0.0033, 0.8317, 0.0125], ["N", 0.0029, 0.329, 0.013], ["Ga", 0.1627, 0.6655, 0.0525], ["Ga", 0.3336, 0.0, 0.051], ["Ga", 0.1692, 0.1686, 0.0515], ["Ga", 0.333, 0.4985, 0.0546], ["Ga", 0.5029, 0.8356, 0.0529], ["Ga", 0.4994, 0.3299, 0.0522], ["Ga", 0.6699, 0.6691, 0.0519], ["Ga", 0.831, 0.9997, 0.0516], ["Ga", 0.6677, 0.1667, 0.0513], ["Ga", 0.8332, 0.4998, 0.051], ["Ga", 0.0003, 0.8313, 0.052], ["Ga", 0.9997, 0.3328, 0.0514], ["N", 0.0, 0.5, 0.0644], ["N", 0.1667, 0.8333, 0.0644], ["N", 0.0, 0.0, 0.0644], ["N", 0.1667, 0.3333, 0.0644], ["N", 0.3333, 0.6667, 0.0644], ["N", 0.3333, 0.1667, 0.0644], ["N", 0.5, 0.5, 0.0644], ["N", 0.6667, 0.8333, 0.0644], ["N", 0.5, 0.0, 0.0644], ["N", 0.6667, 0.3333, 0.0644], ["N", 0.8333, 0.6667, 0.0644], ["N", 0.8333, 0.1667, 0.0644], ["Ga", 0.0, 0.5, 0.1034], ["Ga", 0.1667, 0.8333, 0.1034], ["Ga", 0.0, 0.0, 0.1034], ["Ga", 0.1667, 0.3333, 0.1034], ["Ga", 0.3333, 0.6667, 0.1034], ["Ga", 0.3333, 0.1667, 0.1034], ["Ga", 0.5, 0.5, 0.1034], ["Ga", 0.6667, 0.8333, 0.1034], ["Ga", 0.5, 0.0, 0.1034], ["Ga", 0.6667, 0.3333, 0.1034], ["Ga", 0.8333, 0.6667, 0.1034], ["Ga", 0.8333, 0.1667, 0.1034], ["N", 0.1667, 0.6667, 0.1162], ["N", 0.3333, 1.0, 0.1162], ["N", 0.1667, 0.1667, 0.1162], ["N", 0.3333, 0.5, 0.1162], ["N", 0.5, 0.8333, 0.1162], ["N", 0.5, 0.3333, 0.1162], ["N", 0.6667, 0.6667, 0.1162], ["N", 0.8333, 1.0, 0.1162], ["N", 0.6667, 0.1667, 0.1162], ["N", 0.8333, 0.5, 0.1162], ["N", 0.0, 0.8333, 0.1162], ["N", 1.0, 0.3333, 0.1162], ["Ga", 0.1667, 0.6667, 0.1551], ["Ga", 0.3333, 1.0, 0.1551], ["Ga", 0.1667, 0.1667, 0.1551], ["Ga", 0.3333, 0.5, 0.1551], ["Ga", 0.5, 0.8333, 0.1551], ["Ga", 0.5, 0.3333, 0.1551], ["Ga", 0.6667, 0.6667, 0.1551], ["Ga", 0.8333, 1.0, 0.1551], ["Ga", 0.6667, 0.1667, 0.1551], ["Ga", 0.8333, 0.5, 0.1551], ["Ga", 0.0, 0.8333, 0.1551], ["Ga", 1.0, 0.3333, 0.1551], ["N", 0.0, 0.5, 0.1679], ["N", 0.1667, 0.8333, 0.1679], ["N", 0.0, 0.0, 0.1679], ["N", 0.1667, 0.3333, 0.1679], ["N", 0.3333, 0.6667, 0.1679], ["N", 0.3333, 0.1667, 0.1679], ["N", 0.5, 0.5, 0.1679], ["N", 0.6667, 0.8333, 0.1679], ["N", 0.5, 0.0, 0.1679], ["N", 0.6667, 0.3333, 0.1679], ["N", 0.8333, 0.6667, 0.1679], ["N", 0.8333, 0.1667, 0.1679], ["Ga", 0.0, 0.5, 0.2068], ["Ga", 0.1667, 0.8333, 0.2068], ["Ga", 0.0, 0.0, 0.2068], ["Ga", 0.1667, 0.3333, 0.2068], ["Ga", 0.3333, 0.6667, 0.2068], ["Ga", 0.3333, 0.1667, 0.2068], ["Ga", 0.5, 0.5, 0.2068], ["Ga", 0.6667, 0.8333, 0.2068], ["Ga", 0.5, 0.0, 0.2068], ["Ga", 0.6667, 0.3333, 0.2068], ["Ga", 0.8333, 0.6667, 0.2068], ["Ga", 0.8333, 0.1667, 0.2068], ["N", 0.1667, 0.6667, 0.2196], ["N", 0.3333, 1.0, 0.2196], ["N", 0.1667, 0.1667, 0.2196], ["N", 0.3333, 0.5, 0.2196], ["N", 0.5, 0.8333, 0.2196], ["N", 0.5, 0.3333, 0.2196], ["N", 0.6667, 0.6667, 0.2196], ["N", 0.8333, 1.0, 0.2196], ["N", 0.6667, 0.1667, 0.2196], ["N", 0.8333, 0.5, 0.2196], ["N", 0.0, 0.8333, 0.2196], ["N", 1.0, 0.3333, 0.2196], ["H", 0.3333, 1.0, 0.2399], ["H", 0.1667, 0.1667, 0.2399], ["H", 0.3333, 0.5, 0.2399], ["H", 0.5, 0.8333, 0.2399], ["H", 0.6667, 0.6667, 0.2399], ["H", 0.6667, 0.1667, 0.2399], ["H", 0.8333, 0.5, 0.2399], ["H", 0.0, 0.8333, 0.2399], ["H", 1.0, 0.3333, 0.2399], ["La", 0.749, 0.8351, 0.7075], ["O", 0.4952, 0.5005, 0.597], ["O", 0.084, 0.8481, 0.8305], ["Ca", 0.2125, 0.8985, 0.7228], ["O", 0.2753, 0.0227, 0.8946], ["La", 0.5956, 0.6411, 0.841], ["La", 0.7577, 0.4483, 0.8713], ["O", 0.9989, 0.9004, 0.7087], ["Ca", 0.0597, 0.3217, 0.9395], ["O", 0.4343, 0.4407, 0.7516], ["La", 0.0124, 0.6396, 0.9345], ["O", 0.7583, 0.4733, 0.9167], ["Ca", 0.3335, 0.2282, 0.7763], ["O", 0.1772, 0.8127, 0.9632], ["Ca", 0.4273, 0.6358, 0.7492], ["O", 0.6228, 0.7866, 0.9616], ["Ca", 0.1224, 0.4608, 0.8821], ["O", 0.0908, 0.67, 0.7136], ["Ca", 0.9491, 0.9462, 0.8312], ["La", 0.2091, 0.3477, 0.726], ["La", 0.6703, 0.5755, 0.7742], ["O", 0.8311, 0.9685, 0.9102], ["O", 0.7186, 0.5317, 0.8224], ["O", 0.0093, 0.4973, 0.5983], ["O", 0.4052, 0.1707, 0.8181], ["O", 0.977, 0.4604, 0.9626], ["O", 0.566, 0.0357, 0.7823], ["Ca", 0.5018, 0.1889, 0.6751], ["O", 0.2379, 0.9855, 0.7646], ["O", 0.236, 0.4272, 0.9677], ["O", 0.7213, 0.8723, 0.8361], ["O", 0.9627, 0.7272, 0.6474], ["O", 0.8289, 0.6745, 0.5964], ["La", 0.2556, 0.533, 0.8091], ["Ca", 0.839, 0.2457, 0.6896], ["Ca", 0.3797, 0.6236, 0.9463], ["O", 0.3168, 0.693, 0.6515], ["O", 0.8264, 0.16, 0.5966], ["O", 0.3269, 0.1478, 0.9599], ["Ca", 0.4872, 0.1028, 0.8708], ["O", 0.1504, 0.8482, 0.5948], ["La", 0.5853, 0.0842, 0.6067], ["O", 0.0489, 0.1102, 0.8619], ["O", 0.6944, 0.5921, 0.7081], ["O", 0.0715, 0.2761, 0.6717], ["Ca", 0.1765, 0.6942, 0.6184], ["Ca", 0.5624, 0.3742, 0.7247], ["O", 0.9264, 0.3123, 0.9028], ["Ca", 0.9651, 0.6243, 0.8138], ["La", 0.2866, 0.2429, 0.846], ["La", 0.7763, 0.4929, 0.6277], ["O", 0.6329, 0.3138, 0.9645], ["O", 0.4001, 0.1407, 0.593], ["Ca", 0.5015, 0.8835, 0.676], ["Ca", 0.7766, 0.2932, 0.9359], ["O", 0.8554, 0.1624, 0.9623], ["O", 0.3665, 0.8946, 0.8478], ["Ca", 0.0221, 0.2314, 0.7827], ["La", 0.3565, 0.9758, 0.9357], ["O", 0.0059, 0.5597, 0.8583], ["Ca", 0.6843, 0.9875, 0.9397], ["La", 0.6701, 0.9052, 0.7916], ["O", 0.9297, 0.4324, 0.6562], ["La", 0.7525, 0.7222, 0.9228], ["La", 0.6674, 0.2591, 0.8048], ["Ca", 0.5845, 0.0837, 0.7326], ["O", 0.1233, 0.1636, 0.7523], ["O", 0.3482, 0.7043, 0.5944], ["La", 0.0031, 0.3128, 0.6234], ["O", 0.4919, 0.6593, 0.7979], ["O", 0.5018, 0.9616, 0.9651], ["O", 0.205, 0.3086, 0.9074], ["O", 0.01, 0.3802, 0.7203], ["La", 0.1525, 0.5488, 0.6829], ["O", 0.4897, 0.3205, 0.8788], ["Ca", 0.4157, 0.4724, 0.8919], ["O", 0.3325, 0.4934, 0.8529], ["O", 0.9927, 0.8011, 0.9052], ["La", 0.0769, 0.0563, 0.9043], ["O", 0.4091, 0.9841, 0.7028], ["O", 0.1735, 0.0816, 0.6403], ["O", 0.6676, 0.7807, 0.7522], ["O", 0.7028, 0.0116, 0.7066], ["O", 0.9059, 0.0017, 0.7909], ["O", 0.6033, 0.3407, 0.7682], ["O", 0.6574, 0.8644, 0.5959], ["O", 0.2232, 0.64, 0.9142], ["La", 0.9949, 0.8828, 0.617], ["La", 0.0145, 0.5258, 0.7542], ["Ca", 0.8103, 0.1197, 0.8777], ["La", 0.1372, 0.1147, 0.6805], ["O", 0.7046, 0.2279, 0.8522], ["O", 0.8576, 0.689, 0.9618], ["O", 0.6607, 0.623, 0.8814], ["O", 0.3538, 0.5764, 0.7062], ["O", 0.1979, 0.4788, 0.7639], ["Ca", 0.5068, 0.5214, 0.6804], ["Ca", 0.0083, 0.9284, 0.76], ["Ca", 0.3637, 0.2859, 0.6175], ["O", 0.6887, 0.3209, 0.596], ["O", 0.9043, 0.6726, 0.771], ["O", 0.1747, 0.678, 0.795], ["O", 0.3575, 0.2721, 0.6977], ["O", 0.6657, 0.269, 0.7068], ["O", 0.5106, 0.5381, 0.9321], ["Ca", 0.9146, 0.6702, 0.6911], ["O", 0.59, 0.08, 0.6491], ["O", 0.5863, 0.0955, 0.9126], ["La", 0.5076, 0.6853, 0.6215], ["O", 0.2146, 0.2969, 0.808], ["La", 0.3092, 0.9231, 0.8038], ["La", 0.507, 0.3342, 0.932], ["La", 0.1616, 0.7981, 0.8701], ["O", 0.1765, 0.3124, 0.5978], ["O", 0.5529, 0.3934, 0.6494], ["O", 0.6167, 0.7511, 0.667], ["O", 0.9048, 0.3625, 0.7911]]}, "structure_after_r2scan": {"lattice_angstrom": [[9.567, 5.524, 0.0], [-9.567, 5.524, 0.0], [0.0, 0.0, 50.228]], "sites_fractional": [["Ga", 0.0015, 0.5013, 0.5609], ["Ga", 0.1637, 0.8358, 0.5593], ["Ga", 0.0044, 0.005, 0.5505], ["Ga", 0.1698, 0.3371, 0.5615], ["Ga", 0.3351, 0.6744, 0.5593], ["Ga", 0.3454, 0.166, 0.5599], ["Ga", 0.4991, 0.5038, 0.5607], ["Ga", 0.6711, 0.8358, 0.5605], ["Ga", 0.4979, 0.996, 0.5481], ["Ga", 0.6691, 0.3398, 0.56], ["Ga", 0.8291, 0.665, 0.5597], ["Ga", 0.8348, 0.1688, 0.5606], ["N", 0.1656, 0.6701, 0.5463], ["N", 0.3303, 0.9967, 0.5442], ["N", 0.1763, 0.1708, 0.5468], ["N", 0.3316, 0.5041, 0.5468], ["N", 0.5064, 0.8334, 0.5443], ["N", 0.5034, 0.3388, 0.5462], ["N", 0.6658, 0.6688, 0.5462], ["N", 0.8354, 0.0041, 0.5458], ["N", 0.6668, 0.1684, 0.5459], ["N", 0.8363, 0.5023, 0.5464], ["N", 0.9966, 0.8331, 0.5451], ["N", 0.0011, 0.3333, 0.5469], ["Ga", 0.1661, 0.6663, 0.5078], ["Ga", 0.3298, 0.9996, 0.5057], ["Ga", 0.1709, 0.1708, 0.5069], ["Ga", 0.3333, 0.5004, 0.5081], ["Ga", 0.5005, 0.8296, 0.5058], ["Ga", 0.5014, 0.3354, 0.5077], ["Ga", 0.6661, 0.6661, 0.5078], ["Ga", 0.8308, 0.0002, 0.5066], ["Ga", 0.6701, 0.1708, 0.5065], ["Ga", 0.8345, 0.5006, 0.5078], ["Ga", 0.9988, 0.8305, 0.5063], ["Ga", 0.0011, 0.3343, 0.5082], ["N", 0.0, 0.5, 0.4942], ["N", 0.1667, 0.8333, 0.4942], ["N", 0.0, 0.0, 0.4942], ["N", 0.1667, 0.3333, 0.4942], ["N", 0.3333, 0.6667, 0.4942], ["N", 0.3333, 0.1667, 0.4942], ["N", 0.5, 0.5, 0.4942], ["N", 0.6667, 0.8333, 0.4942], ["N", 0.5, 0.0, 0.4942], ["N", 0.6667, 0.3333, 0.4942], ["N", 0.8333, 0.6667, 0.4942], ["N", 0.8333, 0.1667, 0.4942], ["Ga", 0.0, 0.5, 0.4552], ["Ga", 0.1667, 0.8333, 0.4552], ["Ga", 0.0, 0.0, 0.4552], ["Ga", 0.1667, 0.3333, 0.4552], ["Ga", 0.3333, 0.6667, 0.4552], ["Ga", 0.3333, 0.1667, 0.4552], ["Ga", 0.5, 0.5, 0.4552], ["Ga", 0.6667, 0.8333, 0.4552], ["Ga", 0.5, 0.0, 0.4552], ["Ga", 0.6667, 0.3333, 0.4552], ["Ga", 0.8333, 0.6667, 0.4552], ["Ga", 0.8333, 0.1667, 0.4552], ["N", 0.1667, 0.6667, 0.4424], ["N", 0.3333, 1.0, 0.4424], ["N", 0.1667, 0.1667, 0.4424], ["N", 0.3333, 0.5, 0.4424], ["N", 0.5, 0.8333, 0.4424], ["N", 0.5, 0.3333, 0.4424], ["N", 0.6667, 0.6667, 0.4424], ["N", 0.8333, 1.0, 0.4424], ["N", 0.6667, 0.1667, 0.4424], ["N", 0.8333, 0.5, 0.4424], ["N", 0.0, 0.8333, 0.4424], ["N", 1.0, 0.3333, 0.4424], ["Ga", 0.1667, 0.6667, 0.4035], ["Ga", 0.3333, 1.0, 0.4035], ["Ga", 0.1667, 0.1667, 0.4035], ["Ga", 0.3333, 0.5, 0.4035], ["Ga", 0.5, 0.8333, 0.4035], ["Ga", 0.5, 0.3333, 0.4035], ["Ga", 0.6667, 0.6667, 0.4035], ["Ga", 0.8333, 1.0, 0.4035], ["Ga", 0.6667, 0.1667, 0.4035], ["Ga", 0.8333, 0.5, 0.4035], ["Ga", 0.0, 0.8333, 0.4035], ["Ga", 1.0, 0.3333, 0.4035], ["N", 0.0, 0.5, 0.3907], ["N", 0.1667, 0.8333, 0.3907], ["N", 0.0, 0.0, 0.3907], ["N", 0.1667, 0.3333, 0.3907], ["N", 0.3333, 0.6667, 0.3907], ["N", 0.3333, 0.1667, 0.3907], ["N", 0.5, 0.5, 0.3907], ["N", 0.6667, 0.8333, 0.3907], ["N", 0.5, 0.0, 0.3907], ["N", 0.6667, 0.3333, 0.3907], ["N", 0.8333, 0.6667, 0.3907], ["N", 0.8333, 0.1667, 0.3907], ["Ga", 0.0, 0.5, 0.3518], ["Ga", 0.1667, 0.8333, 0.3518], ["Ga", 0.0, 0.0, 0.3518], ["Ga", 0.1667, 0.3333, 0.3518], ["Ga", 0.3333, 0.6667, 0.3518], ["Ga", 0.3333, 0.1667, 0.3518], ["Ga", 0.5, 0.5, 0.3518], ["Ga", 0.6667, 0.8333, 0.3518], ["Ga", 0.5, 0.0, 0.3518], ["Ga", 0.6667, 0.3333, 0.3518], ["Ga", 0.8333, 0.6667, 0.3518], ["Ga", 0.8333, 0.1667, 0.3518], ["N", 0.1667, 0.6667, 0.339], ["N", 0.3333, 1.0, 0.339], ["N", 0.1667, 0.1667, 0.339], ["N", 0.3333, 0.5, 0.339], ["N", 0.5, 0.8333, 0.339], ["N", 0.5, 0.3333, 0.339], ["N", 0.6667, 0.6667, 0.339], ["N", 0.8333, 1.0, 0.339], ["N", 0.6667, 0.1667, 0.339], ["N", 0.8333, 0.5, 0.339], ["N", 0.0, 0.8333, 0.339], ["N", 1.0, 0.3333, 0.339], ["H", 0.3333, 1.0, 0.3187], ["H", 0.1667, 0.1667, 0.3187], ["H", 0.3333, 0.5, 0.3187], ["H", 0.5, 0.8333, 0.3187], ["H", 0.6667, 0.6667, 0.3187], ["H", 0.6667, 0.1667, 0.3187], ["H", 0.8333, 0.5, 0.3187], ["H", 0.0, 0.8333, 0.3187], ["H", 1.0, 0.3333, 0.3187], ["Ga", 0.9921, 0.493, 0.9974], ["Ga", 0.1711, 0.8311, 0.9981], ["Ga", 0.9989, 0.9982, 0.0055], ["Ga", 0.1749, 0.3506, 0.0008], ["Ga", 0.3167, 0.6408, 0.0038], ["Ga", 0.3299, 0.1649, 0.9973], ["Ga", 0.5056, 0.4985, 0.0075], ["Ga", 0.6615, 0.825, 0.9975], ["Ga", 0.499, 0.9857, 0.9991], ["Ga", 0.6576, 0.3202, 0.997], ["Ga", 0.8369, 0.665, 0.9974], ["Ga", 0.8409, 0.1696, 0.9977], ["N", 0.1588, 0.6601, 0.0127], ["N", 0.336, 0.0003, 0.0115], ["N", 0.1653, 0.172, 0.0113], ["N", 0.3412, 0.4932, 0.0177], ["N", 0.4913, 0.8153, 0.0128], ["N", 0.4964, 0.3266, 0.0127], ["N", 0.6726, 0.6666, 0.0125], ["N", 0.8291, 0.9949, 0.0119], ["N", 0.6669, 0.158, 0.0114], ["N", 0.825, 0.4925, 0.0113], ["N", 0.0049, 0.8333, 0.0124], ["N", 0.0021, 0.3347, 0.0129], ["Ga", 0.1641, 0.6656, 0.0514], ["Ga", 0.334, 0.9998, 0.0505], ["Ga", 0.1685, 0.1694, 0.0515], ["Ga", 0.3335, 0.4996, 0.0549], ["Ga", 0.4992, 0.8315, 0.0514], ["Ga", 0.5, 0.3303, 0.0519], ["Ga", 0.6698, 0.6692, 0.0518], ["Ga", 0.8311, 0.0001, 0.0514], ["Ga", 0.6669, 0.1657, 0.0504], ["Ga", 0.8318, 0.4984, 0.0502], ["Ga", 0.0009, 0.8316, 0.0516], ["Ga", 0.9994, 0.3338, 0.0513], ["N", 0.0, 0.5, 0.0644], ["N", 0.1667, 0.8333, 0.0644], ["N", 0.0, 0.0, 0.0644], ["N", 0.1667, 0.3333, 0.0644], ["N", 0.3333, 0.6667, 0.0644], ["N", 0.3333, 0.1667, 0.0644], ["N", 0.5, 0.5, 0.0644], ["N", 0.6667, 0.8333, 0.0644], ["N", 0.5, 0.0, 0.0644], ["N", 0.6667, 0.3333, 0.0644], ["N", 0.8333, 0.6667, 0.0644], ["N", 0.8333, 0.1667, 0.0644], ["Ga", 0.0, 0.5, 0.1034], ["Ga", 0.1667, 0.8333, 0.1034], ["Ga", 0.0, 0.0, 0.1034], ["Ga", 0.1667, 0.3333, 0.1034], ["Ga", 0.3333, 0.6667, 0.1034], ["Ga", 0.3333, 0.1667, 0.1034], ["Ga", 0.5, 0.5, 0.1034], ["Ga", 0.6667, 0.8333, 0.1034], ["Ga", 0.5, 0.0, 0.1034], ["Ga", 0.6667, 0.3333, 0.1034], ["Ga", 0.8333, 0.6667, 0.1034], ["Ga", 0.8333, 0.1667, 0.1034], ["N", 0.1667, 0.6667, 0.1162], ["N", 0.3333, 1.0, 0.1162], ["N", 0.1667, 0.1667, 0.1162], ["N", 0.3333, 0.5, 0.1162], ["N", 0.5, 0.8333, 0.1162], ["N", 0.5, 0.3333, 0.1162], ["N", 0.6667, 0.6667, 0.1162], ["N", 0.8333, 1.0, 0.1162], ["N", 0.6667, 0.1667, 0.1162], ["N", 0.8333, 0.5, 0.1162], ["N", 0.0, 0.8333, 0.1162], ["N", 1.0, 0.3333, 0.1162], ["Ga", 0.1667, 0.6667, 0.1551], ["Ga", 0.3333, 1.0, 0.1551], ["Ga", 0.1667, 0.1667, 0.1551], ["Ga", 0.3333, 0.5, 0.1551], ["Ga", 0.5, 0.8333, 0.1551], ["Ga", 0.5, 0.3333, 0.1551], ["Ga", 0.6667, 0.6667, 0.1551], ["Ga", 0.8333, 1.0, 0.1551], ["Ga", 0.6667, 0.1667, 0.1551], ["Ga", 0.8333, 0.5, 0.1551], ["Ga", 0.0, 0.8333, 0.1551], ["Ga", 1.0, 0.3333, 0.1551], ["N", 0.0, 0.5, 0.1679], ["N", 0.1667, 0.8333, 0.1679], ["N", 0.0, 0.0, 0.1679], ["N", 0.1667, 0.3333, 0.1679], ["N", 0.3333, 0.6667, 0.1679], ["N", 0.3333, 0.1667, 0.1679], ["N", 0.5, 0.5, 0.1679], ["N", 0.6667, 0.8333, 0.1679], ["N", 0.5, 0.0, 0.1679], ["N", 0.6667, 0.3333, 0.1679], ["N", 0.8333, 0.6667, 0.1679], ["N", 0.8333, 0.1667, 0.1679], ["Ga", 0.0, 0.5, 0.2068], ["Ga", 0.1667, 0.8333, 0.2068], ["Ga", 0.0, 0.0, 0.2068], ["Ga", 0.1667, 0.3333, 0.2068], ["Ga", 0.3333, 0.6667, 0.2068], ["Ga", 0.3333, 0.1667, 0.2068], ["Ga", 0.5, 0.5, 0.2068], ["Ga", 0.6667, 0.8333, 0.2068], ["Ga", 0.5, 0.0, 0.2068], ["Ga", 0.6667, 0.3333, 0.2068], ["Ga", 0.8333, 0.6667, 0.2068], ["Ga", 0.8333, 0.1667, 0.2068], ["N", 0.1667, 0.6667, 0.2196], ["N", 0.3333, 1.0, 0.2196], ["N", 0.1667, 0.1667, 0.2196], ["N", 0.3333, 0.5, 0.2196], ["N", 0.5, 0.8333, 0.2196], ["N", 0.5, 0.3333, 0.2196], ["N", 0.6667, 0.6667, 0.2196], ["N", 0.8333, 1.0, 0.2196], ["N", 0.6667, 0.1667, 0.2196], ["N", 0.8333, 0.5, 0.2196], ["N", 0.0, 0.8333, 0.2196], ["N", 1.0, 0.3333, 0.2196], ["H", 0.3333, 1.0, 0.2399], ["H", 0.1667, 0.1667, 0.2399], ["H", 0.3333, 0.5, 0.2399], ["H", 0.5, 0.8333, 0.2399], ["H", 0.6667, 0.6667, 0.2399], ["H", 0.6667, 0.1667, 0.2399], ["H", 0.8333, 0.5, 0.2399], ["H", 0.0, 0.8333, 0.2399], ["H", 1.0, 0.3333, 0.2399], ["La", 0.7268, 0.8529, 0.7081], ["O", 0.486, 0.5061, 0.5966], ["O", 0.0662, 0.8828, 0.8278], ["Ca", 0.1909, 0.9174, 0.7232], ["O", 0.2754, 0.0364, 0.9001], ["La", 0.5792, 0.6927, 0.844], ["La", 0.727, 0.4782, 0.8705], ["O", 0.9766, 0.9177, 0.7092], ["Ca", 0.0873, 0.3796, 0.9382], ["O", 0.4143, 0.4603, 0.7519], ["La", 0.0125, 0.6641, 0.9338], ["O", 0.7477, 0.4951, 0.9164], ["Ca", 0.3089, 0.2499, 0.7767], ["O", 0.1867, 0.8257, 0.962], ["Ca", 0.4073, 0.6555, 0.7492], ["O", 0.6521, 0.8134, 0.9617], ["Ca", 0.0914, 0.4842, 0.8774], ["O", 0.0711, 0.6906, 0.7135], ["Ca", 0.9419, 0.9929, 0.8312], ["La", 0.1904, 0.3674, 0.7257], ["La", 0.6513, 0.6018, 0.7764], ["O", 0.8185, 0.9766, 0.9095], ["O", 0.7014, 0.5815, 0.8249], ["O", 0.0181, 0.5045, 0.597], ["O", 0.3921, 0.1984, 0.8165], ["O", 0.9656, 0.4782, 0.9615], ["O", 0.5449, 0.0577, 0.7812], ["Ca", 0.4796, 0.2062, 0.6757], ["O", 0.2209, 0.0097, 0.7643], ["O", 0.2402, 0.5009, 0.9738], ["O", 0.7133, 0.9259, 0.8384], ["O", 0.9313, 0.735, 0.6492], ["O", 0.8283, 0.6725, 0.5956], ["La", 0.2352, 0.5535, 0.8089], ["Ca", 0.8181, 0.2609, 0.6899], ["Ca", 0.3973, 0.6856, 0.9475], ["O", 0.3011, 0.7015, 0.6509], ["O", 0.8135, 0.1593, 0.5966], ["O", 0.3048, 0.1654, 0.9616], ["Ca", 0.4766, 0.1211, 0.8725], ["O", 0.1423, 0.8587, 0.5944], ["La", 0.5694, 0.0949, 0.6078], ["O", 0.0672, 0.1275, 0.8646], ["O", 0.6708, 0.6116, 0.7085], ["O", 0.0488, 0.2842, 0.671], ["Ca", 0.1752, 0.7043, 0.6166], ["Ca", 0.547, 0.3961, 0.7262], ["O", 0.9313, 0.3212, 0.9029], ["Ca", 0.9465, 0.6561, 0.8137], ["La", 0.2873, 0.2786, 0.8466], ["La", 0.7584, 0.5006, 0.6294], ["O", 0.5993, 0.2775, 0.9625], ["O", 0.392, 0.1516, 0.5938], ["Ca", 0.4779, 0.8949, 0.6762], ["Ca", 0.7739, 0.3176, 0.9338], ["O", 0.8749, 0.1864, 0.9622], ["O", 0.3446, 0.9242, 0.8481], ["Ca", 0.002, 0.2551, 0.7818], ["La", 0.3787, 0.0239, 0.9394], ["O", 0.9898, 0.5985, 0.8595], ["Ca", 0.6998, 0.0132, 0.9407], ["La", 0.6519, 0.9311, 0.7916], ["O", 0.9111, 0.44, 0.6548], ["La", 0.742, 0.734, 0.9242], ["La", 0.6489, 0.277, 0.8046], ["Ca", 0.5598, 0.0979, 0.7322], ["O", 0.1023, 0.1834, 0.7519], ["O", 0.3609, 0.7367, 0.5935], ["La", 0.9899, 0.318, 0.6239], ["O", 0.4759, 0.6871, 0.7998], ["O", 0.4902, 0.9355, 0.9639], ["O", 0.2305, 0.311, 0.9165], ["O", 0.9898, 0.4003, 0.7196], ["La", 0.1307, 0.5688, 0.6832], ["O", 0.4754, 0.3359, 0.8809], ["Ca", 0.3794, 0.5151, 0.8959], ["O", 0.3088, 0.516, 0.8539], ["O", 0.979, 0.8169, 0.9065], ["La", 0.0677, 0.0764, 0.9081], ["O", 0.3851, 0.0005, 0.702], ["O", 0.1528, 0.0915, 0.6397], ["O", 0.6462, 0.8032, 0.7529], ["O", 0.6769, 0.027, 0.706], ["O", 0.8856, 0.0249, 0.7904], ["O", 0.6011, 0.3758, 0.7692], ["O", 0.6772, 0.8554, 0.5963], ["O", 0.2265, 0.5999, 0.9146], ["La", 0.9779, 0.8869, 0.6175], ["La", 0.994, 0.5467, 0.7547], ["Ca", 0.7773, 0.127, 0.8796], ["La", 0.118, 0.1276, 0.6805], ["O", 0.6882, 0.2611, 0.8529], ["O", 0.8628, 0.6982, 0.9623], ["O", 0.6203, 0.6393, 0.8839], ["O", 0.3354, 0.6003, 0.7064], ["O", 0.1783, 0.4984, 0.7639], ["Ca", 0.4837, 0.5388, 0.6811], ["Ca", 0.9888, 0.949, 0.7606], ["Ca", 0.3463, 0.2931, 0.618], ["O", 0.6851, 0.3305, 0.5961], ["O", 0.8859, 0.6959, 0.7709], ["O", 0.154, 0.7004, 0.7949], ["O", 0.3378, 0.2915, 0.6973], ["O", 0.6434, 0.2861, 0.7068], ["O", 0.4952, 0.5581, 0.9359], ["Ca", 0.8904, 0.6885, 0.693], ["O", 0.5691, 0.0971, 0.6496], ["O", 0.598, 0.1065, 0.9111], ["La", 0.5061, 0.6942, 0.6219], ["O", 0.1874, 0.3136, 0.8088], ["La", 0.2917, 0.9477, 0.8029], ["La", 0.4704, 0.3501, 0.9295], ["La", 0.1358, 0.8407, 0.8683], ["O", 0.1647, 0.3154, 0.5975], ["O", 0.5337, 0.4128, 0.6494], ["O", 0.5991, 0.7691, 0.6664], ["O", 0.888, 0.3838, 0.7914]]}, "definitions": "The barrier for holes is the channel's valence edge less the insulator's, and that for electrons is the insulator's conduction edge less the channel's. By our own rule, the glass's valence edge passes over one filled level for every 20 anions, which in oxides usually puts it 0.2 to 0.7 eV under the highest, and with nitrogen can put it further. Its conduction edge passes over up to as many empty levels that are spread over fewer than ten atoms.", "run_times": ["r²SCAN and HSE06 on the channel's crystal (4 atoms): 11 s on 16 vCPUs (Intel Xeon).", "melt, quench and vibrations of the glass with PET-MAD, 6 runs (99 atoms): 1,906 to 2,664 s each on 4 vCPUs (AMD EPYC).", "r²SCAN relaxation of the glass in the DFT code, 6 runs (99 atoms): 201 to 595 s each on 16 vCPUs (AMD EPYC).", "levels of the glass in the DFT code, once with HSE06 and twice with dielectric-dependent PBE0, 6 runs (99 atoms): 333 to 953 s each on 16 vCPUs (AMD EPYC, Intel Xeon).", "melt and quench of the insulator on the channel with PET-MAD, 10 runs (285 atoms): 724 to 1,442 s each on 16 vCPUs (AMD EPYC, Intel Xeon).", "r²SCAN relaxation of the stack in the DFT code, 10 runs (375 atoms): 746 to 1,560 s each on 16 vCPUs (AMD EPYC, Intel Xeon)."]}